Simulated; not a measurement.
{"property": "how strain changes a hop's barrier", "host": "zinc-blende ZnTe", "formula": "ZnTe", "defect": "an interstitial Cu", "symbol": "Cu_i", "method": "Plane-wave PAW DFT, in a supercell of 256 sites with one k-point away from Γ, Gaussian smearing of 0.01 eV and no symmetry, at 0 K and without vibrations, dispersion or spin–orbit coupling. The starts are the lowest form and the highest saddle of the lowest path for long-range travel that a search with elastic bands had found in r²SCAN, without strain and with an older build. r²SCAN relaxed the atoms to 0.005 eV/Å without strain, and to 0.01 at each strain of the series. The saddle, to twice those forces, came from a minimum-mode search that tested its curvature and order once but not its ends, and was mostly followed by relaxations across that mode and our own Newton steps along it. HSE06 and PBEsol each moved the atoms again, without strain. Each method has its own lattice and elastic constants, and its cutoff's middle is 450 eV in r²SCAN, 390 eV in HSE06 and 390 eV in PBEsol. Each relaxed cell was searched for lower electronic states. A strained one starts from the unstrained structure and magnetic order, so another form may come lower under strain. Dipoles come from the stress less the perfect supercell's, averaged over the defect's own symmetry. Charged formation energies have Kumagai and Oba's correction, with r²SCAN's static permittivity and its slope in the strain. Their dipoles take the band edge's own slope, in place of the program's estimated offset. A barrier is a plain difference of energies.", "known_error": "This kind missed its check against measurements. The main methods missed five measured migration volumes, all small, by 93% of their mean size on average. Only one was in a host with a gap, germanium, where r²SCAN has the right sign but over twice the size. No saddle's anisotropy was checked. A migration volume can depend on the supercell's size, mostly in oxides and Ge. In r²SCAN a larger supercell changed 13 of 77 migration volumes by over 10% and 0.5 Å³, with a median of 19% among those. Ten of them were among the 32 in oxides, and two among the five in Ge.", "definitions": "Strain and stress are positive in tension. The conventional cell's a lies along x and its b in the plane of x and y, and tensors are listed as xx, yy, zz, yz, xz and xy. The elastic dipole is minus the formation energy's slope in the strain, with the atoms' chemical potentials fixed. The relaxation volume is that energy's slope in the pressure, where 1 Å³ is 6.24 meV/GPa. It's the crystal's change of volume at a fixed number of sites. An atom's listed neighbours are only its nearest, and may leave out bonds that are over about a tenth longer. A charged defect's values depend on where its electrons go, and have the Fermi level tied to the valence band's top unless they name the conduction band. Where a strain splits either edge, dipoles and slopes take its mean. The barrier is the saddle's energy over the lowest form's, which needn't lie beside it, and leaves out the defect's formation. The migration dipole is the saddle's less the mean over the lowest form's orientations, and a positive migration volume means that pressure raises the barrier. Under biaxial strain the crystal is a film on the named plane with a free face, and under uniaxial stress a bar along the named direction with free sides, both by linear elasticity. Slopes are for the printed orientation under each equivalent plane or direction. The series takes at each sign the one that lowers the energy most, as if the defect could turn, and does so for the form and the saddle separately, so it gives the easiest copy of this hop, which needn't be enough for long-range travel. The barrier's slopes hold only while a strain splits the lowest form's orientations by less than kT.", "notes": ["Another form lay within 0.15 eV of the lowest, and could fall below it under strain.", "This charge needn't be the stable one at a given Fermi level."], "host_crystal": {"space_group": "F-43m", "a_b_c_Å": {"r²SCAN": [6.114, 6.114, 6.114], "HSE06": [6.146, 6.146, 6.146], "PBEsol": [6.066, 6.066, 6.066]}, "volume_per_atom_Å3": {"r²SCAN": 28.57, "HSE06": 29.02, "PBEsol": 27.9}, "bulk_modulus_GPa": {"r²SCAN": 50, "HSE06": 48, "PBEsol": 50}, "elastic_constants_in_r²SCAN_GPa": {"C11": 72, "C12": 39, "C44": 34}, "band_gap_eV": {"r²SCAN": 1.8, "HSE06": 2.16, "PBEsol": 1.24}, "gap_under_pressure_meV_per_GPa": {"r²SCAN": 101.0, "HSE06": 109.3, "PBEsol": 94.1}}, "lowest_form": {"charge": 1, "net_spin_μB": 0, "structure_in_r²SCAN": {"point_group_within_0.04_Å": "3m", "in_words": "One Cu lies between the sites, with 3 Te at 2.59 Å and 3 Zn at 2.63 Å.", "nearest_atoms_Å": ["Cu 0.00 0.00 0.00", "Te 2.31 -0.83 -0.83", "Te -0.83 2.31 -0.83", "Te -0.83 -0.83 2.31", "Zn 0.73 -2.42 0.73", "Zn -2.42 0.73 0.73", "Zn 0.73 0.73 -2.42"]}, "Bader_charges_and_volumes_in_r²SCAN": "Cu +0.21 e and 16.0 Å³; the perfect host's Te -0.61 e and 40.1 Å³; the perfect host's Zn +0.61 e and 17.0 Å³", "elastic_dipole_eV": {"r²SCAN": [4.5, 4.5, 4.5, 0.4, 0.4, 0.4], "HSE06": [4.5, 4.5, 4.5, 0.3, 0.3, 0.3], "PBEsol": [4.3, 4.3, 4.3, 0.5, 0.5, 0.5]}, "relaxation_volume_Å3": {"r²SCAN": 14.4, "HSE06": 15.2, "PBEsol": 13.8}, "relaxation_volume_with_the_Fermi_level_at_the_conduction_band_Å3": {"r²SCAN": 30.5, "HSE06": 32.7, "PBEsol": 28.9}}, "saddle": {"charge": 1, "net_spin_μB": 0, "structure_in_r²SCAN": {"point_group_within_0.04_Å": "mm2", "in_words": "One Cu lies between the sites, with 2 Zn at 2.57 Å, 1 Te at 2.70 Å, 2 Zn at 2.91 Å and 4 Te at 3.07 Å.", "nearest_atoms_Å": ["Cu 0.00 0.00 0.00", "Zn 1.60 -1.60 1.20", "Zn -1.60 1.60 1.20", "Te 0.00 0.00 2.70", "Zn -1.52 -1.53 -1.95", "Zn 1.53 1.52 -1.95", "Te 0.01 -3.05 -0.39", "Te 3.05 -0.01 -0.39", "Te -3.04 0.01 -0.39", "Te -0.01 3.04 -0.39"]}, "Bader_charges_and_volumes_in_r²SCAN": "Cu +0.32 e and 15.0 Å³", "elastic_dipole_eV": {"r²SCAN": [2.6, 2.6, 3.1, 0.0, 0.0, -0.2], "HSE06": [2.5, 2.5, 2.9, 0.0, 0.0, -0.2], "PBEsol": [2.3, 2.3, 2.7, 0.0, 0.0, -0.2]}, "relaxation_volume_Å3": {"r²SCAN": 9.0, "HSE06": 8.9, "PBEsol": 7.9}, "relaxation_volume_with_the_Fermi_level_at_the_conduction_band_Å3": {"r²SCAN": 25.2, "HSE06": 26.4, "PBEsol": 22.9}}, "hop": {"largest_moves_between_its_ends": "Cu by (-1.6, -1.6, 0.0) Å", "barrier_eV": {"r²SCAN": 0.28, "HSE06": 0.23, "PBEsol": 0.21}, "migration_dipole_eV": {"r²SCAN": [-1.9, -1.9, -1.3, 0.0, 0.0, -0.2], "HSE06": [-2.0, -2.0, -1.6, 0.0, 0.0, -0.2], "PBEsol": [-2.0, -2.0, -1.6, 0.0, 0.0, -0.2]}, "migration_volume_Å3": {"r²SCAN": -5.4, "HSE06": -6.4, "PBEsol": -6.0}, "slopes_of_the_barrier": {"meV_per_%_of_biaxial_strain": {"(0 0 1)": {"r²SCAN": 23, "HSE06": 23, "PBEsol": 22}, "(0 1 0), (1 0 0)": {"r²SCAN": 12, "HSE06": 15, "PBEsol": 14}}, "meV_per_%_of_strain_under_uniaxial_stress": {"[1 1 0]": {"r²SCAN": 13, "HSE06": 13, "PBEsol": 13}, "[1 -1 0]": {"r²SCAN": 9, "HSE06": 9, "PBEsol": 8}, "[1 0 -1], [0 1 1], [0 1 -1], [1 0 1]": {"r²SCAN": 6, "HSE06": 7, "PBEsol": 7}}}, "classical_rates_with_an_assumed_prefactor_of_1e13_per_s": {"at_400_°C": {"log10_of_hops_per_s": {"r²SCAN": 10.9, "HSE06": 11.3, "PBEsol": 11.4}, "factor_at_1_GPa_of_pressure": {"r²SCAN": 1.8, "HSE06": 2.0, "PBEsol": 1.9}, "range_of_the_methods_in_decades": 0.5}}}, "agreement_of_the_methods": "Each of the defect's volumes and slopes has 3 methods. Of the 9 that aren't close to zero, they agree on every sign, and their range is a median 12% of the largest size.", "series_in_r²SCAN": {"hydrostatic_pressure": {"volume_change_%": [-1.5, 0.0, 1.5], "pressure_GPa": [0.77, 0.0, -0.72], "lowest_form": {"mean_distance_from_Cu_to_its_3_nearest_Te_Å": [2.585, 2.59, 2.596]}, "saddle": {"mean_distance_from_Cu_to_its_2_nearest_Zn_Å": [2.569, 2.567, 2.564]}, "barrier_eV": [0.255, 0.28, 0.305]}, "biaxial_strain_on_(0 0 1)_unless_another_is_named": {"strain_%": [-2.0, -1.0, 0.0, 1.0, 2.0], "stress_GPa": [-1.47, -0.71, 0.0, 0.66, 1.27], "volume_change_per_unit_strain": 0.91, "lowest_form": {"mean_distance_from_Cu_to_its_3_nearest_Te_Å": [2.584, 2.587, 2.59, 2.594, 2.599]}, "saddle": {"plane": ["(0 0 1)", "(0 0 1)", null, "(0 1 0)", "(0 1 0)"], "mean_distance_from_Cu_to_its_2_nearest_Zn_Å": [2.541, 2.553, 2.567, 2.556, 2.547]}, "barrier_eV": [0.225, 0.255, 0.28, 0.286, 0.28]}, "uniaxial_stress_along_[1 1 0]_unless_another_is_named": {"strain_%": [-1.0, 0.0, 1.0], "stress_GPa": [-0.69, 0.0, 0.66], "volume_change_per_unit_strain": 0.45, "lowest_form": {"direction": ["[1 -1 0]", null, "[1 1 0]"], "mean_distance_from_Cu_to_its_3_nearest_Te_Å": [2.587, 2.59, 2.591]}, "saddle": {"direction": ["[1 1 0]", null, "[1 0 -1]"], "mean_distance_from_Cu_to_its_2_nearest_Zn_Å": [2.566, 2.567, 2.569]}, "barrier_eV": [0.271, 0.28, 0.288]}}, "run_times": ["r²SCAN relaxation and search for lower states of the perfect supercell, in the DFT code (256 atoms): 494 s on 32 vCPUs (AMD EPYC).", "r²SCAN relaxation and search for lower states, in the DFT code (257 atoms): 982 s on 32 vCPUs (AMD EPYC 9755).", "r²SCAN relaxations and searches for lower states under strain of the perfect supercell, in the DFT code, 6 runs (256 atoms): 1,006 to 2,135 s each on 32 vCPUs (AMD EPYC 9755, Intel Xeon 6975P-C).", "r²SCAN relaxations and searches for lower states under strain, in the DFT code (257 atoms): 6,529 s on 32 vCPUs (Intel Xeon 6975P-C).", "r²SCAN saddle search and search for lower states, in the DFT code (257 atoms): 3,081 s on 32 vCPUs (AMD EPYC 9755).", "r²SCAN saddle searches and searches for lower states under strain, in the DFT code (257 atoms): 5,917 s on 32 vCPUs (Intel Xeon 6975P-C).", "HSE06 relaxation and search for lower states of the perfect supercell, in the DFT code (256 atoms): 110 s on one H100.", "HSE06 relaxation and search for lower states, in the DFT code (257 atoms): 124 s on one H100.", "HSE06 saddle search and search for lower states, in the DFT code (257 atoms): 127 s on one H100.", "PBEsol relaxation and search for lower states of the perfect supercell, in the DFT code (256 atoms): 418 s on 32 vCPUs (AMD EPYC 9755).", "PBEsol relaxation and search for lower states, in the DFT code (257 atoms): 484 s on 32 vCPUs (AMD EPYC 9755).", "PBEsol saddle search and search for lower states, in the DFT code (257 atoms): 566 s on 32 vCPUs (AMD EPYC 9755)."]}